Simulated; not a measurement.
{"formula": "Ba2MnIrO6", "space_group": "Fm-3m", "property": "orbital make-up of the electronic states", "method": {"name": "r²SCAN+U (U = 1.7 eV on Mn), with Löwdin's projections of the states", "program": "our DFT code", "known_error": "In our tests on eleven compounds of Cr to Ni, VASP's U, which acts on other orbitals than our DFT code's, gave the d states 1 to 9 points more of the valence edge, in one made the lowest empty state another band's, and moved the d states' centre up by up to 0.4 eV and the anion's p down by up to 0.6 in the five where those were compared, while another choice of orbitals often changes a share by 10 to 60% of itself."}, "notes": ["Our DFT code projects the states on free atoms' orbitals, made orthogonal by Löwdin's method, and our own script averages over energy, so counts and shares are approximate.", "A shell's centre is the mean energy of the middle 80% of its filled states, over all its element's atoms, and its marks are the means around their 10% and 90% points. Its count includes its share of the bonds, so a formally empty shell has one too.", "What a shell has below the lowest energy that is counted, as in the 2s bands of N, O and F, is left out, so its count can be short.", "Energies are from the valence-band top, and states are counted down to −12 eV, or −17 for Ba 5p. A shell may have gaps between its marks, so its centre is a mean and needn't be a level. Weight in a distant band can pull a mark far out, and the centre too.", "The U lowers the filled states of the shell that it acts on and raises the empty ones, so these figures depend on its size.", "The shares of the highest filled and the lowest empty state are means over any states that are degenerate with them. Those within 0.3 eV can differ, since a flatter band nearby can outweigh that state.", "The rest of the states lies in shells that aren't named, such as most elements' outer s, or in no orbital, as between the atoms. Most metals' empty p shells aren't projected on, so their neighbours' counts and shares take in part of that weight.", "The empty d shell of Ba is projected on for the shares, and not for the counts.", "The d shell of Ba is wide enough to take in part of the neighbours' states, so its weight in the filled states can be too high.", "These states are calculated without spin–orbit coupling, which would split Ba 5p and Ir 5d, and could mix or swap the make-up of the band edges.", "The remaining notes are on the crystal's structure and ground state.", "With spin–orbit coupling a gap in r²SCAN+U is usually too narrow, so it needn't be nearer the real one than the gap without.", "The magnetic orders were compared without spin–orbit coupling, which is strong on Ir, and can change which is lowest.", "r²SCAN+U can choose the wrong magnetic order, or give one to a crystal that really has none."], "caution": "The crystal's structure or ground state is in some doubt; see the notes after the results.", "values": {"filled_shells": {"Ba 5p": {"electrons_per_atom": 5.9, "centre_eV": -11.6, "lower_mark_eV": -11.9, "upper_mark_eV": -10.4}, "Mn 3d": {"electrons_per_atom": 5.1, "centre_eV": -2.86, "lower_mark_eV": -5.3, "upper_mark_eV": -0.8}, "Ir 5d": {"electrons_per_atom": 6.1, "centre_eV": -5.52, "lower_mark_eV": -7.1, "upper_mark_eV": -0.9}, "O 2p": {"electrons_per_atom": 5.1, "centre_eV": -3.37, "lower_mark_eV": -6.6, "upper_mark_eV": -1.3}}, "shares_within_0.3_eV_of_the_valence_band_top_percent": {"O 2p": 48, "Mn 3d": 46, "Ir 5d": 2, "the rest": 4}, "shares_within_0.3_eV_of_the_conduction_band_bottom_percent": {"Ir 5d": 49, "O 2p": 38, "Ba 5d": 6, "Mn 3d": 3, "the rest": 3}, "shares_of_the_highest_filled_state_percent": {"O 2p": 51, "Mn 3d": 46, "the rest": 3}, "shares_of_the_lowest_empty_state_percent": {"Ir 5d": 49, "O 2p": 29, "Ba 5d": 11, "Mn 3d": 9, "the rest": 3}, "other_spins_edge_below_the_valence_band_top_eV": 0.53, "other_spins_edge_above_the_conduction_band_bottom_eV": 2.51, "top_and_bottom_have_opposite_spins": false}, "structure": {"cell": {"a": 8.161}, "sites": [["Ba", "8c", 0.25, 0.25, 0.25], ["Mn", "4a", 0, 0, 0], ["Ir", "4b", 0.5, 0.5, 0.5], ["O", "24e", 0.2622, 0, 0]], "relaxed_in": "r²SCAN+U (U = 1.7 eV on Mn)", "starting_structure": "a calculated one from the Alexandria database"}, "ground_state": {"method": "r²SCAN+U", "program": "our DFT code", "energy_above_hull_meV_per_atom": 21, "magnetic_order": "ferrimagnetic"}, "notes_on_the_results": {"notes": ["The highest energy at which Ba 5p holds most of the states is −11.30 eV, and the next band begins 3.65 eV above that.", "The remaining notes are on the crystal's structure and ground state.", "The electrons with a U may settle in several states, and this is the lowest that a search found in this cell.", "The crystal has moments on Ir, which has no U, and in our tests on such compounds so narrow a gap in r²SCAN+U was typically a seventh of HSE06's."]}, "run_times": {"this_property": ["Our DFT code, r²SCAN+U single point with density of states, 2 runs (10 atoms, 6×6×6 k-mesh, 12×12×12 k-mesh for the density of states, spin-polarised): 13 to 16 s each on 16 vCPUs (AMD EPYC).", "Of these, the runs added for the analysis of the shells (methods run: r²SCAN+U) used 4.3 vCPU-minutes.", "Of these, the runs added for the analysis of the band edges (methods run: r²SCAN+U) used 3.5 vCPU-minutes.", "A calculation may also rest on runs that weren't added for it."]}}